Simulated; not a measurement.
{"formula": "Y2CuGe3", "space_group": "Fmmm", "property": "electric field gradients and quadrupole couplings", "method": {"name": "r²SCAN", "program": "dft", "known_error": "In our tests on 74 crystals, 83 quadrupole couplings of various elements lay typically 10% from the measured ones, and within 25% four times in five, though small ones can be far off."}, "notes": ["The gradients are for atoms at rest. Vzz is the tensor's principal value of largest size. A coupling is the size of eQVzz/h, for the isotope's tabulated quadrupole moment Q (Stone, IAEA, INDC(NDS)-0833, 2021). A site's number counts its element's sites in the structure's order."], "caution": "Some of these results are doubtful; see the notes after them.", "structure": {"cell": {"a": 8.153, "b": 8.216, "c": 14.219}, "sites": [["Y", "8f", 0.25, 0.25, 0.25], ["Y", "8g", 0.2428, 0, 0], ["Cu", "8i", 0, 0, 0.3329], ["Ge", "8i", 0, 0, 0.1708], ["Ge", "16m", 0, 0.2392, 0.4144]], "relaxed_in": "r²SCAN", "starting_structure": "a calculated one from the Alexandria database"}, "values": {"sites": {"Y1": {"Vzz_1e21_V_per_m2": -1.3, "asymmetry": 0.25}, "Y2": {"Vzz_1e21_V_per_m2": -2.0, "asymmetry": 0.02}, "Cu": {"Vzz_1e21_V_per_m2": -0.47, "asymmetry": 0.82, "Vzz_axis": "along a", "isotope": "63Cu", "quadrupole_coupling_size_MHz": 2.52, "highest_NQR_line_MHz": 1.39}, "Ge1": {"Vzz_1e21_V_per_m2": 8.82, "asymmetry": 0.54, "isotope": "73Ge", "quadrupole_coupling_size_MHz": 41.8, "highest_NQR_line_MHz": 6.8}, "Ge2": {"Vzz_1e21_V_per_m2": 7.82, "asymmetry": 0.48, "isotope": "73Ge", "quadrupole_coupling_size_MHz": 37.0, "highest_NQR_line_MHz": 6.06}}}, "ground_state": {"method": "r²SCAN", "program": "dft", "energy_above_hull_meV_per_atom": 17, "magnetic_order": "none"}, "notes_on_the_results": {"notes": ["At Cu, a coarser mesh of k-points changes the gradient by 14%.", "By Löwdin's projections, Cu's d orbitals hold 9.70 electrons, and dxy + dx²−y² − (dxz + dyz)/2 − dz² is −0.08, with z along the axis of Vzz. These counts move charge from anions to cations, so they compare only between sites with like neighbours, and to about 0.03 electron. A positive imbalance makes Vzz more positive, but uneven p orbitals, which aren't counted, often outweigh it.", "At Y1, Y2, Ge1 and Ge2, a coarser mesh of k-points may change the gradient by up to a quarter, or by 0.04 × 10²¹ V/m² where it is small.", "Where the asymmetry is near 1, Vzz's sign and axis say little."]}, "run_times": {"this_property": ["r²SCAN single point with electric field gradients, 2 runs (12 atoms): 12 s (400 k-points) and 19 s (864 k-points) on 16 vCPUs (AMD EPYC).", "r²SCAN single point (12 atoms, 400 k-points): 18 s on 16 vCPUs (AMD EPYC).", "Together these used 13 vCPU-minutes."]}}